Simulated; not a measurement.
{"formula": "Mg2Si", "space_group": "Fm-3m", "property": "the optical frequencies, with the atoms that move in each", "method": {"name": "lattice dynamics at Γ, starting from the crystal as relaxed in optB86b-vdW", "program": "VASP 6.6.1", "run_in": "optB86b-vdW", "as_run": ["VASP calculated the vibrations at Γ from displacements in optB86b-vdW, for the relaxed crystal."], "in_general": "The harmonic frequencies at the zone centre of the primitive cell are calculated in the ground state's own method and magnetic order, for a metal or an insulator. They leave out the longitudinal shift, anharmonicity and the rest of the zone, so they can't show that a crystal is stable. Against 15 or more crystals' measurements, r²SCAN's and HSE06's highest frequency was typically 2 or 3% off, more if soft. Our DFT code gives the force constants, or VASP the forces on displaced atoms, from which our own scripts take them. The scripts impose the crystal's symmetry and the acoustic sum rule, and find the modes."}, "notes": ["VASP calculated the vibrations at Γ from displacements in optB86b-vdW, for the relaxed crystal."], "values": {"lowest_optical_vibration_at_Γ_in_cm⁻¹": 259, "highest_vibration_at_Γ_without_the_longitudinal_shift_in_cm⁻¹": 277}, "structure": {"cell": {"a": 6.341}, "sites": [["Mg", "8c", 0.25, 0.25, 0.25], ["Si", "4a", 0, 0, 0]], "relaxed_in": "optB86b-vdW", "starting_structure": "a measured one from the Crystallography Open Database"}, "notes_on_the_results": {"notes": ["Optical vibrations at Γ in cm⁻¹, each with the element that has the largest share of its kinetic energy: 259 (×3, 100% Mg), 277 (×3, 63% Si). In a polar crystal these are the transverse frequencies.", "Each element's frequency in cm⁻¹, if one of its atoms moved in every primitive cell, all in step, with the other atoms held, as a root mean square over sites and directions: Mg 218 and Si 221. The root mean square of all the frequencies at Γ, with the three acoustic ones as zero, is 219 cm⁻¹."]}, "run_times": {"this_calculation": ["VASP, optB86b-vdW forces in one displaced cell for Γ phonons, 2 runs (3 atoms, 6×6×6 k-mesh): 20 to 22 s each on 16 vCPUs."]}}